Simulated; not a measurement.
{"formula": "SrBi2O6", "space_group": "P-31m", "property": "core-level shift in X-ray photoemission", "of": {"line": "Sr 3d", "reference": "strontium, in space group 225"}, "method": {"name": "r²SCAN without spin–orbit coupling, with a core electron taken out of one atom in a supercell of 54 atoms, and the valence electrons relaxed (ΔSCF). Our own script subtracts the reference crystal's result", "program": "VASP 6.6.1, with our DFT code and pydefect 0.10.1 for a charged supercell's images", "known_error": "In our tests on 16 lines of oxides with a gap, 11 shifts were 0.4 to 1.5 eV above the measured ones, by 1.1 on average, and the others, which were Ti's and those of the narrow-gap Bi₂O₂Se, were up to 0.8 below them."}, "notes": ["The hole leaves the supercell charged. The screening part includes a correction of +0.52 eV for its periodic images, with the electrons' permittivity of 3.2 to 4.5 that our DFT code gives in r²SCAN.", "Counted from the valence band's top, as the known error's measurements of such crystals are too, a shift tells as much of that top as of the atom's charge. Counted from the Fermi level, as most spectra are, the line would lie higher by up to that top's real distance from the conduction band. The top is r²SCAN's, whose error differs between kinds of state, so a small shift between two crystals with unlike tops may be the functional's.", "A positive shift is a higher binding energy than the reference's. The initial-state part is from the level's depth in the ground state, and the screening part is positive where the hole is screened less well than in the reference. Satellites, vibrations and surfaces are left out.", "The level's depth is from the crystal's own cell, and the screening part from two runs of the supercell with the same settings, with the hole and without. There the hole's atom is a species of its own, and the others may have softer PAW files.", "The reference was calculated at its measured structure.", "The remaining notes are on the crystal's structure and ground state.", "The gap in r²SCAN is typically 20 to 30% too narrow, by our tests."], "caution": "The crystal's structure or ground state is in some doubt; see the notes after the results.", "values": {"binding_energy_from_the_valence_band_top_eV": 130.77, "binding_energy_shift_eV": -3.43, "initial_state_part_eV": -5.32, "screening_part_eV": 1.9, "counted_from": "the valence band's top", "reference_counted_from": "the Fermi level"}, "structure": {"cell": {"a": 5.571, "c": 5.368}, "sites": [["Sr", "1a", 0, 0, 0], ["Bi", "2d", "1/3", "2/3", 0.5], ["O", "6k", 0.3707, 0, 0.283]], "relaxed_in": "r²SCAN", "starting_structure": "a measured one from the Crystallography Open Database"}, "ground_state": {"method": "r²SCAN", "program": "our DFT code", "energy_above_hull_meV_per_atom": 21, "magnetic_order": "none"}, "notes_on_the_results": {"notes": ["The remaining notes are on the crystal's structure and ground state.", "Learned potentials relaxed some other structures of this formula and put them higher, and DFT didn't calculate them, so one may still be lower."]}, "run_times": {"this_property": ["Our DFT code, r²SCAN DFPT permittivity and Born charges with their ground state (9 atoms, 150 k-points, 288-point k-mesh for the field's response in a reduced basis): 52 s on 16 vCPUs (AMD EPYC).", "pydefect, image-charge correction: 2 s on 4 vCPUs (AMD EPYC).", "Its runs, timed or not, include those on its reference."]}}